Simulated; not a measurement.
{"formula": "LiNb2Po4OCl10", "space_group": "P1", "property": "relaxed structure and formation energy", "method": {"name": "r²SCAN+rVV10", "program": "our DFT code", "known_error": "On layered crystals in our tests, it missed measured formation enthalpies by 0.08 eV per atom and volumes by 1.9% on average."}, "notes": ["A learned potential took the relaxation's first steps, and DFT finished it. No distortion of lower symmetry was looked for, except any that an order of spins or orbitals brings, so the crystal may be unstable against one.", "The values with spin–orbit coupling rest on a further run, with no atom moved and the spins started along c. All the others leave it out. In our tests on six compounds, our DFT code and VASP differed by 0.01 eV per atom on average in the coupling's effect on the formation energy.", "The hull is built from a list of measured and predicted phases of these elements, in the same method. Most of those were relaxed by a learned potential and then loosely by DFT, which in a few left the potential's cell as it was.", "In our tests the cohesive energies of 22 transition metals missed by 0.4 eV per atom on average, and a compound carries its elements' errors in proportion.", "Without spin–orbit coupling, which lowers free atoms of Tl, Pb, Bi and Po, the cohesive energy is too high.", "The density takes Po's mass number as 209.", "The states at the Fermi level are averaged over about 0.1 eV.", "A label such as Nb1 counts that element's sites, in the structure's order.", "Nearly all the compounds of Po from which the hull is built are copies of like elements' compounds, so a missing competing phase is likelier than usual.", "Polonium has no stable isotope, so this crystal is radioactive.", "Its band edges weren't searched for again with spin–orbit coupling, so its gap with that may be too wide. Its two gaps alone don't show whether spin–orbit coupling has inverted the bands.", "Without a U, r²SCAN+rVV10 can turn an insulating oxide or halide with moments into a metal.", "r²SCAN+rVV10 can give a metal moments that are too large, or that the real one lacks, and can choose the wrong order."], "caution": "Some of these results are doubtful; see the notes after them.", "values": {"formation_energy_eV_per_atom": -1.349, "energy_above_hull_meV_per_atom": 35, "cohesive_energy_eV_per_atom": 3.62, "band_gap_eV": 0.0, "states_at_fermi_level_per_eV_per_atom": 0.33, "unenhanced_sommerfeld_coefficient_mJ_per_K2_per_mol_of_atoms": 0.78, "density_g_per_cm3": 4.68, "volume_Å3_per_atom": 27.57, "magnetic_order": "antiferromagnetic", "kind_of_order_is_decided_in_this_method": false, "net_moment_μB_per_formula_unit": 0.0, "formation_energy_with_spin_orbit_eV_per_atom": -1.36, "band_gap_with_spin_orbit_eV": 0.08, "dimensions_of_bonding": 2, "is_polar": true, "nearest_neighbours_Å": {"Nb–O": 1.88, "Nb–Cl": 2.31, "Li–Cl": 2.32, "Po–Po": 2.88}, "neighbours": {"Li": "4 Cl (1 at 2.32, 2 at 2.34 and 1 at 2.35 Å) [LiCl₄, with angles of 94 to 123°]", "Nb1 and Nb2": "1 O at 1.88 to 1.91 Å and 5 Cl at 2.31 to 2.53 Å [NbOCl₅ octahedron, angles 85 to 95°]", "Po1": "2 Po at 2.88 and 2.89 Å (91° apart) and 1 Cl at 3.25 Å [1 more Cl at 3.36 Å]", "Po2 and Po3": "2 Po at 2.88 to 2.89 Å (89° apart)", "Po4": "2 Po at 2.88 and 2.89 Å (91° apart) and 2 Cl at 3.27 and 3.36 Å [1 more Cl at 3.64 Å]", "O": "2 Nb at 1.88 and 1.91 Å (175° apart)", "Cl1, Cl2, Cl8 and Cl10": "1 Li at 2.32 to 2.35 Å and 1 Nb at 2.40 to 2.53 Å", "Cl3, Cl4, Cl7 and Cl9": "1 Nb at 2.31 to 2.37 Å", "Cl5 and Cl6": "1 Nb at 2.41 to 2.43 Å and 1 Po at 3.25 to 3.27 Å (Nb–Cl–Po 126 to 127°)"}, "shortest_distances_of_other_pairs_Å": {"Li–Nb": 3.35, "Nb–Nb": 3.78}, "lowest_mixture_of_other_formulas": [{"formula": "NbCl5", "space_group": "C2/m", "share_of_atoms": 0.333, "formation_energy_eV_per_atom": -1.579, "structure_is_from": "the Materials Project"}, {"formula": "NbOCl3", "space_group": "P-42_1m", "share_of_atoms": 0.278, "formation_energy_eV_per_atom": -1.979, "structure_is_from": "the Materials Project"}, {"formula": "Po2Cl", "space_group": "Pnma", "share_of_atoms": 0.167, "formation_energy_eV_per_atom": -0.412, "structure_is_by_analogy": true}, {"formula": "Po", "space_group": "P3_221", "share_of_atoms": 0.111, "formation_energy_eV_per_atom": -0.024, "lies_below_the_elements_reference": true, "structure_is_by_analogy": true}, {"formula": "LiCl", "space_group": "Fm-3m", "share_of_atoms": 0.111, "formation_energy_eV_per_atom": -2.126, "structure_is_from": "the Materials Project"}], "energy_above_that_mixture_meV_per_atom": 35}, "structure": {"cell": {"a": 6.586, "b": 8.81, "c": 9.04, "alpha": 81.95, "beta": 86.41, "gamma": 72.9}, "sites": [["Li", "1a", -0.002, 0.0028, -0.0076], ["Nb", "1a", 0.5294, 0.7274, 0.8633], ["Nb", "1a", 0.5107, 0.0203, 0.1362], ["Po", "1a", 0.1159, 0.5795, 0.4761], ["Po", "1a", 0.2303, 0.2777, 0.6652], ["Po", "1a", 0.8156, 0.4779, 0.3235], ["Po", "1a", 0.9277, 0.1766, 0.5138], ["O", "1a", 0.508, 0.8789, 0.9952], ["Cl", "1a", 0.1566, 0.8847, 0.7836], ["Cl", "1a", 0.1592, 0.1833, 0.0677], ["Cl", "1a", 0.3759, 0.5782, 0.0493], ["Cl", "1a", 0.3835, 0.8657, 0.3338], ["Cl", "1a", 0.5101, 0.546, 0.6887], ["Cl", "1a", 0.5303, 0.2094, 0.2995], ["Cl", "1a", 0.6423, 0.8893, 0.6628], ["Cl", "1a", 0.6587, 0.1742, 0.9333], ["Cl", "1a", 0.8738, 0.5837, 0.9234], ["Cl", "1a", 0.8774, 0.8607, 0.2003]], "relaxed_in": "r²SCAN+rVV10", "before_relaxation": {"source": "a guess, made by putting other elements into another crystal's structure, with its cell estimated from like compounds, by learned potentials and a fit to DFT's volumes", "space_group": "P1", "cell": {"a": 6.882, "b": 8.736, "c": 9.381, "alpha": 82.71, "beta": 89.25, "gamma": 74.37}, "sites": [["Li", "1a", 0, 0, 0], ["Nb", "1a", 0.5171, 0.7289, 0.8617], ["Nb", "1a", 0.5255, 0.0105, 0.1349], ["Po", "1a", 0.0801, 0.5839, 0.4794], ["Po", "1a", 0.2137, 0.2852, 0.6646], ["Po", "1a", 0.8147, 0.4561, 0.3244], ["Po", "1a", 0.945, 0.1591, 0.5118], ["O", "1a", 0.5161, 0.8781, 0.9977], ["Cl", "1a", 0.1575, 0.8984, 0.7974], ["Cl", "1a", 0.1912, 0.1717, 0.0682], ["Cl", "1a", 0.3697, 0.5813, 0.0356], ["Cl", "1a", 0.419, 0.8446, 0.3158], ["Cl", "1a", 0.4862, 0.5627, 0.684], ["Cl", "1a", 0.5383, 0.195, 0.3061], ["Cl", "1a", 0.6178, 0.9057, 0.6834], ["Cl", "1a", 0.6709, 0.1741, 0.9577], ["Cl", "1a", 0.8434, 0.5839, 0.9252], ["Cl", "1a", 0.8784, 0.8589, 0.1977]]}}, "notes_on_the_results": {"notes": ["Through its 4 Cl, Li shares an edge with 1 Nb, and corners with 2 Nb. Through its 1 O and 5 Cl, Nb1 shares corners with 1 Li and 1 Nb (Nb–O–Nb 175°). Through its 1 O and 5 Cl, Nb2 shares an edge with 1 Li, and corners with 1 Li and 1 Nb (Nb–O–Nb 175°). That count leaves out Po.", "The strongest bonds, judged by their lengths, form layers, and the shortest contact between those is Po–Cl at 3.36 Å.", "The formation energy is relative to bcc Li, bcc Nb, simple cubic Po, O₂ molecules and Cl₂ molecules.", "Another structure of this formula, one built by analogy with a form of LiNb₂OTe₄Cl₁₀, in space group P1 too, lies 4 meV per atom above the crystal, which counts as a tie, and has nearly the same volume.", "The magnetic order is undecided, since the lowest states are too close to rank with confidence.", "Any gap is under 0.05 eV. Its Fermi level lies about 0.2 eV above a gap of about 0.8 eV, with 2 electrons between them for every 36 atoms."]}, "run_times": {"relaxation_and_ground_state": ["The learned potential PET-MAD, first guess at the structure, which DFT may not use (18 atoms): 11 s on 4 vCPUs (AMD EPYC).", "Our DFT code, r²SCAN+rVV10 single point, 12 runs: from 26 s (18 atoms, 48 k-points, light settings) to 11 min (18 atoms, 24 k-points, spin-polarised) on 16 vCPUs, summing to 34 min.", "Our DFT code, r²SCAN+rVV10 relaxation, with its SCF unconverged (18 atoms, 80 k-points, spin-polarised): 13 min on 16 vCPUs (Intel Xeon).", "Our DFT code, r²SCAN+rVV10 relaxation, unconverged (18 atoms, 80 k-points, spin-polarised, 30 steps): 3.3 h on 32 vCPUs (Intel Xeon).", "Our DFT code, r²SCAN+rVV10 relaxation, 6 runs: from 7.0 min (18 atoms, 224 k-points, 2 steps) to 56 min (36 atoms, 112 k-points, spin-polarised, 5 steps) on 16 vCPUs (Intel Xeon), summing to 2.6 h.", "Our DFT code, r²SCAN+rVV10 single point with band energies (36 atoms, 112 k-points, bands at 174 k-points, spin-polarised): 43 min on 16 vCPUs (Intel Xeon).", "Our DFT code, r²SCAN+rVV10 single point with density of states (36 atoms, 24 k-points, 192-point k-mesh for the density of states, spin-polarised): 14 min on 16 vCPUs (Intel Xeon).", "Our DFT code, r²SCAN+rVV10+SOC single point with density of states (36 atoms, 24 k-points, 192-point k-mesh for the density of states): 1.8 h on 16 vCPUs (Intel Xeon).", "Our DFT code, r²SCAN+rVV10+SOC single point with band energies (36 atoms, 24 k-points, bands at 14 k-points): 79 min on 16 vCPUs (Intel Xeon).", "Together these used 224 vCPU-hours."]}}